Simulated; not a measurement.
{"formula": "Rb2S2O3·H2O", "space_group": "C2/m", "property": "Bader charges", "method": {"name": "r²SCAN, with Bader's analysis of the density", "program": "our DFT code", "known_error": "In our tests on over 100 crystals, our DFT code's and VASP's mean charges of an element differed by 0.01 e in the median, and by about 0.3 e at most, in perchlorates, where our DFT code's match a calculation with all the electrons."}, "notes": ["Sites are numbered by element in the order of the structure's list, and are given only where an element's atoms differ by 0.05 e or more.", "A Bader charge is not an oxidation state: in a salt it's usually smaller, and in an alloy it also counts how the atoms share the space.", "Our own script averages the atoms' charges, and gives any maximum of the density on a bond between two like atoms of a non-metal or metalloid to those atoms.", "The remaining notes are on the crystal's structure and ground state.", "The gap in r²SCAN is typically 20 to 30% too narrow, by our tests."], "caution": "The crystal's structure or ground state is in some doubt; see the notes after the results.", "values": {"mean_charges_e": {"Rb": 0.89, "H": 0.57, "S": 1.28, "O": -1.37}, "charges_of_unlike_sites_e": {"S1": -0.64, "S2": 3.21, "O1": -1.23, "O2": -1.42, "O3": -1.42}, "mean_basin_volumes_Å3": {"Rb": 25.8, "H": 2.7, "S": 18.9, "O": 17.5}}, "structure": {"cell": {"a": 10.313, "b": 5.938, "c": 11.871, "beta": 114.82}, "sites": [["Rb", "4i", 0.1316, 0, 0.4281], ["Rb", "4i", 0.3277, 0, 0.8301], ["H", "4i", -0.0526, 0, 0.0878], ["H", "4i", 0.1136, 0, 0.1342], ["S", "4i", 0.3193, 0, 0.1246], ["S", "4i", 0.4113, 0, 0.3149], ["O", "4i", 0.0358, 0, 0.1617], ["O", "4i", 0.4324, 0, 0.6432], ["O", "8j", 0.1369, 0.2953, 0.6432]], "relaxed_in": "r²SCAN", "starting_structure": "a calculated one from the Materials Project"}, "ground_state": {"method": "r²SCAN", "program": "our DFT code", "energy_above_hull_meV_per_atom": 44, "magnetic_order": "none"}, "notes_on_the_results": {"notes": ["The remaining notes are on the crystal's structure and ground state.", "The crystal's relaxation moved far from the starting structure."]}, "run_times": {"this_property": ["Our DFT code, r²SCAN single point with Bader charges (20 atoms, 120 k-points): 8 s on 16 vCPUs (AMD EPYC)."]}}